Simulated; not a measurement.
{"formula": "Zr2Rh3Al", "space_group": "P6_3/mmc", "property": "electric field gradients and quadrupole couplings", "method": {"name": "r²SCAN", "program": "dft", "known_error": "In our tests on 74 crystals, 83 quadrupole couplings of various elements lay typically 10% from the measured ones, and within 25% four times in five, though small ones can be far off."}, "notes": ["The gradients are for atoms at rest. Vzz is the tensor's principal value of largest size. A coupling is the size of eQVzz/h, for the isotope's tabulated quadrupole moment Q (Stone, IAEA, INDC(NDS)-0833, 2021)."], "caution": "Some of these results are doubtful; see the notes after them.", "values": {"sites": {"Zr": {"Vzz_1e21_V_per_m2": 4.91, "asymmetry": 0.0, "isotope": "91Zr", "quadrupole_coupling_size_MHz": 20.9, "highest_NQR_line_MHz": 6.27}, "Rh": {"Vzz_1e21_V_per_m2": -8.53, "asymmetry": 0.5}, "Al": {"Vzz_1e21_V_per_m2": -2.16, "asymmetry": 0.0, "Vzz_axis": "along c", "isotope": "27Al", "quadrupole_coupling_size_MHz": 7.67, "highest_NQR_line_MHz": 2.3}}}, "structure": {"cell": {"a": 5.393, "c": 7.761}, "sites": [["Zr", "4f", "1/3", "2/3", 0.0585], ["Rh", "6h", 0.83, 0.66, 0.25], ["Al", "2a", 0, 0, 0]], "relaxed_in": "r²SCAN", "starting_structure": "a calculated one from the Open Quantum Materials Database"}, "ground_state": {"method": "r²SCAN", "program": "dft", "energy_above_hull_meV_per_atom": 85, "magnetic_order": "none"}, "notes_on_the_results": {"notes": ["By Löwdin's projections, Al's p orbital along the axis of Vzz holds 0.81 electrons, and the two across it 0.79 each on average. These counts move charge from anions to cations, so they compare only between sites with like neighbours, and to about 0.03 electron. In our tests an imbalance of under 0.2 electron followed the gradient poorly.", "At Zr and Rh, a coarser mesh of k-points may change the gradient by up to a quarter, or by 0.04 × 10²¹ V/m² where it is small."]}, "run_times": {"this_property": ["r²SCAN single point with electric field gradients (12 atoms, 1,152 k-points): 13 s on 16 vCPUs (Intel Xeon).", "r²SCAN single point with electric field gradients (12 atoms, 567 k-points): 24 s on 4 vCPUs (Intel Xeon).", "r²SCAN single point (12 atoms, 567 k-points): 40 s on 4 vCPUs (Intel Xeon).", "Together these used 7.7 vCPU-minutes."]}}